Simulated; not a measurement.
{"formula": "CaZnGe", "space_group": "P6_3/mmc", "property": "dilute substitutional solute", "of": {"solute": "As"}, "method": {"name": "r²SCAN supercell, relaxed in a fixed cell and corrected for its strain", "program": "dft", "known_error": "In pure non-magnetic metals, plain r²SCAN missed 22 measured heats of solution by 0.13 eV on average and up to 0.5, 32 changes of volume by 0.6 Å³ and up to 3.8, with transition metals' the worst, and 18 bindings with a vacancy by 0.07 eV and up to 0.2, and all three heats at saturation were 0.3 to 0.7 eV too high; no compound was checked."}, "notes": ["One atom of As took the place of one of Ge or Zn or Ca in a supercell of 48 atoms that repeats every 11.1 Å, and the atoms were relaxed in the fixed cell. Each of three unlike sites was calculated."], "caution": "Some of these results are doubtful; see the notes after them.", "values": {"replaces": "Ge", "heat_of_solution_from_its_element_eV": -1.67, "chemical_potential_of_the_replaced_atom_for_that_heat_from_its_element_eV": -1.14, "heat_of_solution_at_saturation_eV": 0.54, "change_of_volume_Å3_per_solute_atom": -1.5}, "structure": {"cell": {"a": 4.256, "c": 8.267}, "sites": [["Ca", "2a", 0, 0, 0], ["Zn", "2c", "1/3", "2/3", 0.25], ["Ge", "2d", "1/3", "2/3", 0.75]], "relaxed_in": "r²SCAN", "starting_structure": "a calculated one from the Materials Project"}, "ground_state": {"method": "r²SCAN", "program": "dft", "energy_above_hull_meV_per_atom": 0, "magnetic_order": "none"}, "notes_on_the_results": {"notes": ["Its heat of solution on Ge is −1.67 eV, counted from black As (space group Cmce, not its usual form), so dissolving it gives off heat. That is for the growth of the host that favours the solute most, with a chemical potential, counted from the element at 0 K, of −1.14 eV for Ge, in equilibrium with solid Ca₂Ge from the Materials Project and solid CaZn₂ from the Materials Project. The heat would be 0.10 eV on Zn and 1.39 eV on Ca, in the growth that favours each. So those differences needn't be site preferences. The As prefers the site of Ge to that of Zn by 1.91 eV where the host is grown poorest in Ge, the site of Ge to that of Zn by 1.49 eV where it is poorest in Zn, and the site of Ge to that of Zn by 0.90 eV where it is poorest in Ca. At saturation the heat on Ge is 0.54 eV, with chemical potentials, counted from the elements at 0 K, of −1.13 eV for As and −0.06 eV for Ge, in equilibrium with solid Ca₄Zn₅₁ from the Materials Project, solid Ca₂ZnAs₂ (structure by analogy) and solid Ca₂Zn₆Ge₃ from OQMD. That heat depends on how stable solid Ca₂ZnAs₂ and solid Ca₂Zn₆Ge₃ really are, for which only a predicted structure was used. The higher the heat at saturation, the less dissolves.", "With the As on Ge, relaxing moves the nearest atoms: 3 Zn by 0.05 Å outwards. The As stays on the site, and as nearest neighbours has 3 Zn at 2.51 Å. By the cell's stress and the host's bulk modulus, each atom of As would shrink the crystal by 1.5 Å³, or 7% of a mean atom's volume. This state has no moments, and no run started with one on the solute.", "On Zn the As would change the volume by +2.8 Å³, and has 3 Ge at 2.59 Å.", "With the As on Ca, a check fails. It seems to shift the Fermi level of so small a supercell, which can make its energy far too high. That bears only on a much dearer site's figure.", "No site between the atoms was calculated. Each cell was relaxed again after the As had been pushed 0.3 Å off its place, so that no symmetry could hold it. That lowered the cell's energy by 0.83 eV for the lone As on Ca, and the results above are for that form. A lower form may still have been missed. Zero-point motion and the entropy of vibrations are left out.", "The remaining notes are on the crystal's structure and ground state.", "Learned potentials relaxed some other structures of this formula and put them higher, and DFT didn't calculate them, so one may still be lower."]}, "run_times": {"this_property": ["Choice of a supercell: 2 s on 16 vCPUs (AMD EPYC).", "r²SCAN single point, 3 runs (6 atoms, 1,152 k-points): 22 to 23 s each on 4 vCPUs (AMD EPYC), summing to 68 s.", "r²SCAN single point, 4 runs (48 atoms, 144 k-points): 71 s to 3.3 min each on 16 vCPUs (AMD EPYC), summing to 7.4 min.", "r²SCAN relaxation in a fixed cell, 10 runs (48 atoms, 16 k-points): from 27 s (5 steps) to 74 s (10 steps) on 16 vCPUs (AMD EPYC), summing to 6.8 min.", "Together these used 3.9 vCPU-hours.", "Its runs, timed or not, include those on the perfect crystal, but not any shared ones behind its elements' energies and its competing phases."]}}